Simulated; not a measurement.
{"formula": "Ta2CrFe", "space_group": "P4/mmm", "property": "relaxed structure and formation energy", "method": {"name": "r²SCAN", "program": "our DFT code", "known_error": "On magnetic metals in our tests, it missed measured formation enthalpies by 0.08 eV per atom and volumes by 2% on average. Its competing phases and elements may have used any of our builds. Put on one zero, their energies agreed within 0.13 meV per atom in nine of ten, but about one magnetic run in fifty ended in another state."}, "notes": ["A learned potential took the relaxation's first steps, and DFT finished it. No distortion of lower symmetry was looked for, except any that an order of spins or orbitals brings, so the crystal may be unstable against one.", "The values with spin–orbit coupling rest on a further run, with no atom moved and the spins started along c. All the others leave it out. In our tests on six compounds, our DFT code and VASP differed by 0.01 eV per atom on average in the coupling's effect on the formation energy.", "The hull is built from a list of measured and predicted phases of these elements, in the same method. Most of those were relaxed by a learned potential and then loosely by DFT, which in a few left the potential's cell as it was.", "In our tests the cohesive energies of 22 transition metals missed by 0.4 eV per atom on average, and a compound carries its elements' errors in proportion.", "The states at the Fermi level are averaged over about 0.1 eV.", "The formation energy is relative to bcc Ta, antiferromagnetic bcc Cr and ferromagnetic bcc Fe.", "r²SCAN puts the magnetic metals Cr, Fe and Co too low in energy beside many of their compounds, so one that has been made can seem unstable, most of all where that element is among its competing phases. In our tests, the formation energies of CoSb, Co₂P, Zr₂Co, HfCo₂, FeGe, FeSi and Cr₃Si lay about 0.1 to 0.2 eV per atom above measured ones, but those of Pt's alloys with Cr or Fe (CrPt₃, FePt, FePt₃ and Fe₃Pt) lay about as far below.", "r²SCAN can give a metal moments that are too large, or that the real one lacks, and can choose the wrong order."], "caution": "Some of these results are doubtful; see the notes after them.", "values": {"formation_energy_eV_per_atom": 0.005, "energy_above_hull_meV_per_atom": 56, "cohesive_energy_eV_per_atom": 6.01, "band_gap_eV": 0.0, "states_at_fermi_level_per_eV_per_atom": 0.69, "unenhanced_sommerfeld_coefficient_mJ_per_K2_per_mol_of_atoms": 1.63, "density_g_per_cm3": 13.6, "volume_Å3_per_atom": 14.34, "magnetic_order": "antiferromagnetic", "kind_of_order_is_decided_in_this_method": true, "net_moment_μB_per_formula_unit": 0.0, "formation_energy_with_spin_orbit_eV_per_atom": -0.008, "band_gap_with_spin_orbit_eV": 0.0, "states_at_fermi_level_with_spin_orbit_per_eV_per_atom": 0.69, "dimensions_of_bonding": 3, "is_polar": false, "nearest_neighbours_Å": {"Ta–Cr": 2.65, "Ta–Fe": 2.65}, "neighbours": {"Ta": "4 Cr at 2.65 Å, 4 Fe at 2.65 Å and 6 Ta (4 at 3.06 and 2 at 3.07 Å)", "Cr": "8 Ta at 2.65 Å, 4 Fe at 3.06 Å and 2 Cr at 3.07 Å", "Fe": "8 Ta at 2.65 Å, 4 Cr at 3.06 Å and 2 Fe at 3.07 Å"}, "lowest_mixture_of_other_formulas": [{"formula": "Ta7Fe6", "space_group": "R-3m", "share_of_atoms": 0.542, "formation_energy_eV_per_atom": -0.089, "structure_is_from": "the Materials Project"}, {"formula": "Cr", "share_of_atoms": 0.25}, {"formula": "Ta", "space_group": "P-42_1m", "share_of_atoms": 0.208, "formation_energy_eV_per_atom": -0.01, "lies_below_the_elements_reference": true, "structure_is_from": "the Materials Project"}], "energy_above_that_mixture_meV_per_atom": 56}, "structure": {"cell": {"a": 4.322, "c": 3.071}, "sites": [["Ta", "2e", 0, 0.5, 0.5], ["Cr", "1a", 0, 0, 0], ["Fe", "1c", 0.5, 0.5, 0]], "relaxed_in": "r²SCAN", "before_relaxation": {"source": "a calculated one from the Open Quantum Materials Database", "space_group": "P4/mmm", "cell": {"a": 4.329, "c": 3.077}, "sites": [["Ta", "2e", 0, 0.5, 0.5], ["Cr", "1a", 0, 0, 0], ["Fe", "1c", 0.5, 0.5, 0]]}}, "notes_on_the_results": {"notes": ["Another structure of this formula, one from the Materials Project in space group Fm-3m, lies 1 meV per atom below the crystal, which counts as a tie, and has nearly the same volume."]}, "run_times": {"relaxation_and_ground_state": ["The learned potential PET-OMat, first guess at the structure, which DFT may not use (4 atoms): 13 s on 4 vCPUs (AMD EPYC).", "Our DFT code, r²SCAN single point, 18 runs: from 6 s (4 atoms, 144 k-points, spin-polarised) to 57 s (16 atoms, 128 k-points, spin-polarised, light settings) on 4 vCPUs (Intel Xeon), summing to 6.9 min.", "Our DFT code, r²SCAN single point, 2 runs (spin-polarised): 9 s (16 atoms, 128 k-points, light settings) and 16 s (8 atoms, 1,792 k-points) on 16 vCPUs (AMD EPYC).", "Our DFT code, r²SCAN relaxation, 2 runs (4 atoms, spin-polarised, 5 steps): 19 s (648 k-points) and 22 s (512 k-points) on 4 vCPUs (Intel Xeon).", "Our DFT code, r²SCAN relaxation, 6 runs (spin-polarised): from 9 s (4 atoms, 3,630 k-points, 5 steps) to 39 s (4 atoms, 3,584 k-points, 5 steps) on 16 vCPUs, summing to 1.8 min.", "Our DFT code, r²SCAN single point (16 atoms, 160 k-points, spin-polarised, light settings): 35 s on 16 vCPUs (Intel Xeon).", "Our DFT code, r²SCAN single point, 3 runs (spin-polarised, light settings): from 15 s (4 atoms, 448 k-points) to 2.9 min (8 atoms, 256 k-points) on 4 vCPUs (Intel Xeon), summing to 3.6 min.", "Our DFT code, r²SCAN single point with band energies (8 atoms, 1,792 k-points, bands at 198 k-points, spin-polarised): 42 s on 16 vCPUs (Intel Xeon).", "Our DFT code, r²SCAN single point with density of states (8 atoms, 250 k-points, 2,000-point k-mesh for the density of states, spin-polarised): 18 s on 16 vCPUs (Intel Xeon).", "Our DFT code, r²SCAN+SOC single point with density of states (8 atoms, 250 k-points, 2,000-point k-mesh for the density of states): 97 s on 16 vCPUs (Intel Xeon).", "Together these used 2.2 vCPU-hours."]}}